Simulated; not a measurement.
{"formula": "Zr2InC", "space_group": "P6_3/mmc", "property": "the thermal expansion, the Grüneisen parameter, and the volume and bulk modulus when warm", "method": {"name": "quasi-harmonic phonons, starting from the crystal as relaxed in r²SCAN", "program": "The DFT code; the learned potential PET-OMAD; the learned potential PET-MAD; the learned potential PET-OMat", "settings": {"functional": "PBEsol", "axes": false}, "run_in": "PBEsol", "by_quantity": ["bulk modulus: PBEsol, Reuss's bound at 300 K, on the crystal relaxed again in that", "Grüneisen parameter: PBEsol, quasi-harmonic to first order, at 300 K, on the crystal relaxed again in that", "heat capacity: PBEsol, quasi-harmonic to first order, at constant pressure, with the electrons' part, if any, at 300 K, on the crystal relaxed again in that", "linear thermal expansion: PBEsol, quasi-harmonic to first order, at 300 K, on the crystal relaxed again in that; a mean over directions", "mean linear thermal expansion: PBEsol, quasi-harmonic to first order, on the crystal relaxed again in that; a mean over directions"], "in_general": "Phonons at a few wavevectors are calculated with the crystal pulled and pushed, after relaxing it in the chosen functional. Grüneisen's relation gives the expansion, at the volume of 0 K. Further anharmonicity and magnetic disorder are left out. For 50 simple crystals at 300 K, PBEsol and r²SCAN were typically 5–10% off measurement, and one time in ten a quarter off (Adachi, 2009; Corruccini and Gniewek, 1961; others). The DFT code gives the forces and stresses. Our own scripts take the compliance and the phonons by finite differences, and sum over the modes. Learned potentials, on structures that they relaxed, usually guide the choice of wavevectors and swelling.", "caveats": ["Learned potentials only chose its wavevectors and screened its stability.", "This first-order formula was chosen here over the full quasi-harmonic one because it matched measured expansions better, and this crystal may have been among those compared."]}, "values": {"mean_linear_thermal_expansion_at_300_K_by_PBEsol_in_10⁻⁶/K": 6.7, "mean_linear_thermal_expansion_from_300_to_1000_K_by_PBEsol_in_10⁻⁶/K": 7.4, "mean_Grüneisen_parameter_at_300_K_by_PBEsol": 1.29, "thermal_pressure_coefficient_at_300_K_by_PBEsol_in_MPa/K": 2.56, "Reuss_bulk_modulus_at_300_K_by_PBEsol_in_GPa": "124.3 (and 128.4 at 0 K without vibrations)", "heat_capacity_at_constant_pressure_at_300_K_by_PBEsol_in_J/(K·mol_of_atoms)": 21.6, "volume_at_300_K_with_vibrations_by_PBEsol_in_Å³_per_atom": "18.06 (and 17.92 without them)", "mean_linear_thermal_expansion_at_300_K_in_the_full_quasi-harmonic_approximation_by_PBEsol_in_10⁻⁶/K": 7.0, "share_of_the_positive_part_of_the_expansion_at_300_K_that_modes_with_a_negative_Grüneisen_parameter_cancel_by_PBEsol_in_%": 0}, "structure": {"cell": {"a": 3.363, "c": 15.029}, "sites": [["Zr", "4f", "1/3", "2/3", 0.5824], ["In", "2c", "1/3", "2/3", 0.25], ["C", "2a", 0, 0, 0]], "relaxed_in": "r²SCAN", "starting_structure": "a calculated one from the Materials Project"}, "notes_on_the_results": {"notes": ["Thermal expansion, quasi-harmonic to first order, in the DFT code with PBEsol, after relaxing the crystal again in that method, to 17.92 Å³ per atom. The phonons are frozen waves at 2 special wavevectors, in supercells of up to 32 atoms, with the crystal pulled and pushed by up to 0.8%. The wavevectors were chosen by the learned potentials PET-OMAD and PET-MAD, which give 8.3 and 7.2 × 10⁻⁶/K for the mean coefficient, on structures that the potentials relaxed and DFT didn't. In our tests such a set typically missed a denser one's mean coefficient by 1%, and one time in ten by 4%.", "At 300 K the mean linear coefficient is 6.7 × 10⁻⁶/K. The mean coefficient is 4.2 at 100 K, 6.0 at 200 K, 7.1 at 400 K, 7.3 at 500 K, 7.5 at 700 K, 7.6 at 1000 K and 7.7 at 1300 K, and averages 7.4 from 300 to 1000 K. The modes and the stiffness are kept as at 0 K, so a real crystal's coefficient usually rises further when hot.", "At 300 K the coefficient is the mean Grüneisen parameter, 1.29, times the heat capacity, 1.98 J/(K cm³), over three times the bulk modulus, 126.4 GPa by Reuss's bound, all at the volume that zero-point motion gives at 0 K. The first two multiply to the thermal pressure coefficient, by which the pressure rises at fixed volume: 2.56 MPa/K. The full quasi-harmonic approximation, which lets the crystal soften as it swells and here, as a simplification, takes each frequency as a straight line in the strain, gives 7.0 × 10⁻⁶/K, which is no surer.", "The lowest third of the modes, at 104 cm⁻¹ on average and with 71% of their kinetic energy on In, have a Grüneisen parameter of 1.56, and add 3.1 × 10⁻⁶/K to the mean coefficient. For the middle third (197 cm⁻¹, 95% on Zr) those are 1.24 and 2.3, and for the highest (483 cm⁻¹, 72% on C) 1.02 and 1.3. In our test, a finer set of wavevectors typically moved such a parameter by under 0.1, but by up to 0.4, and a frequency by up to 6%. No mode at these wavevectors has a negative Grüneisen parameter.", "Zero-point motion changes the static crystal's volume by +0.39%, and warming to 300 K by a further +0.41%, which makes 18.06 Å³ per atom. That takes the bulk modulus from the static crystal's 128.4 GPa to 124.3. The heat capacity at 300 K is 21.4 J/(K·mol of atoms) at constant volume, and 21.6 at constant pressure. Of each, 0.2 is the electrons'.", "The calculated modes' frequencies follow, in cm⁻¹ at the volume of 0 K, with each one's Grüneisen parameter under an even pressure in brackets. At q = (1/4, 0, 1/2), which stands for 50.0% of the zone: 2 × 67 (1.87), 2 × 82 (1.12), 2 × 109 (1.72), 2 × 128 (1.22), 2 × 143 (1.67), 2 × 174 (1.59), 2 × 190 (1.01), 2 × 219 (1.16), 2 × 254 (1.01), 2 × 528 (0.98), 2 × 572 (1.03), 2 × 582 (0.98). At q = (1/4, 1/4, 1/2), which stands for 50.0% of the zone: 2 × 81 (1.38), 2 × 98 (1.63), 2 × 124 (1.86), 2 × 169 (1.10), 2 × 180 (1.47), 2 × 195 (1.57), 2 × 220 (0.89), 2 × 227 (1.12), 2 × 245 (1.07), 2 × 508 (1.01), 2 × 586 (0.98), 2 × 588 (1.04). Here q is in the reciprocal axes of the conventional cell.", "In DFT the crystal is stable at the wavevectors that were calculated, near the volume that zero-point motion gives it, and hasn't been tested elsewhere. The electrons are smeared by 0.25 eV, which can hide an instability that comes from states near the Fermi level. The crystal is stable throughout the zone in the learned potentials PET-OMAD, PET-MAD and PET-OMat, on structures that the potentials relaxed and DFT didn't. Left out are defects, melting and other changes of phase, and any anharmonicity beyond the modes' shift with strain."], "on_the_method": {"caveats": ["The wavevectors were chosen by the learned potentials PET-OMAD and PET-MAD, which give 8.3 and 7.2 × 10⁻⁶/K for the mean coefficient, on structures that the potentials relaxed and DFT didn't. In our tests such a set typically missed a denser one's mean coefficient by 1%, and one time in ten by 4%.", "For the middle third (197 cm⁻¹, 95% on Zr) those are 1.24 and 2.3, and for the highest (483 cm⁻¹, 72% on C) 1.02 and 1.3. In our test, a finer set of wavevectors typically moved such a parameter by under 0.1, but by up to 0.4, and a frequency by up to 6%."]}}, "run_times": {"this_calculation": ["PBEsol single point, 12 runs (8 atoms): from 5 s (98 k-points) to 34 s (900 k-points) on 4 vCPUs, summing to 4.4 min.", "PBEsol single point, 14 runs (32 atoms): from 18 s to 35 s (both of those: 54 k-points) on 16 vCPUs (AMD EPYC), summing to 5.6 min.", "PBEsol relaxation (8 atoms, 363 k-points, 6 steps): 8 s on 4 vCPUs (AMD EPYC).", "The learned potential PET-OMAD, relaxation, and quasi-harmonic phonons in supercells (8-atom unit cell): 70 s on 4 vCPUs (AMD EPYC).", "The learned potential PET-MAD, relaxation, and quasi-harmonic phonons in supercells (8-atom unit cell): 84 s on 4 vCPUs (AMD EPYC).", "The learned potential PET-OMat, relaxation, and quasi-harmonic phonons in supercells (8-atom unit cell): 69 s on 4 vCPUs (AMD EPYC).", "Together these used 2.0 vCPU-hours."]}}